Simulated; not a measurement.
{"formula": "CaLaAu10", "space_group": "Pmmm", "property": "optical response and colour of a metal", "method": {"name": "r²SCAN", "program": "dft", "known_error": "In our tests on 21 metals, its reflectance near 633 nm missed the measured one by 4 percentage points in the median, but by 19 to 28 in copper, TiN and AuAl₂, and in an earlier test by 38 in VN."}, "notes": ["The spectrum is that of independent particles, without local fields or spin–orbit coupling. The free electrons' damping isn't calculated, but taken as 0.1 eV. The transitions between bands are smeared by 0.1 eV, and their lifetimes, which would smooth peaks and dips, are left out.", "A reflectance is a flat surface's at normal incidence, and the colour is that of its mirror reflection in daylight. They and ε are means over polarisations. The film is free-standing and has that mean ε, and the sunlight is AM1.5G. The sphere is far smaller than the wavelength, and a value for a range is a mean over photon energy.", "r²SCAN puts the filled d bands of Au too high, so any transitions from them begin too low, in a true metal by some tenths of an eV. r²SCAN misplaces the f levels of La, so the transitions from or to them are unreliable.", "The lowest plasmon is taken as the first energy at which ε₁ rises through zero with an ε₂ under 2, or under 5 if that zero is sharp. The strongest peak of energy loss can lie far higher. Over 8 eV ε₁ often grazes zero, so the plasmon can be many eV wide, and another zero could have counted. Its energy hasn't been tested against measurement."], "values": {"unscreened_plasma_energy_of_free_electrons_eV": 5.12, "least_unscreened_plasma_energy_over_polarisations_eV": 3.77, "polarisation_of_plasmon_and_onset": "along a", "lowest_plasmon_eV": 22.14, "interband_onset_eV": null, "reflectance_percent": {"450 nm": 48, "550 nm": 53, "633 nm": 66, "650 nm": 66}, "permittivity_at_633_nm": {"ε1": -8.6, "ε2": 11}, "interband_ε2": {"0.5 eV": 81, "0.75 eV": 45, "1 eV": 25, "1.25 eV": 14, "1.5 eV": 12, "2 eV": 9.9, "3 eV": 7.7, "5 eV": 5.7}, "plasmonic_quality_−ε1/ε2_at_633_nm": 0.77, "colour_CIELAB": {"L*": 79, "a*": 9, "b*": 8, "C*": 12}, "sunlight_absorbed_by_an_opaque_piece_percent": 34, "daylight_through_a_10_nm_film_percent": 42, "width_of_hyperbolic_range_eV": 0.0, "absorption_of_a_small_sphere_in_water_um2_per_um3": {"400 to 700 nm": 27, "700 to 1350 nm": 5.3}, "mean_interband_ε2_from_800_to_2500_nm": 31}, "structure": {"cell": {"a": 4.673, "b": 5.572, "c": 9.606}, "sites": [["Ca", "1a", 0, 0, 0], ["La", "1g", 0, 0.5, 0.5], ["Au", "1d", 0.5, 0, 0.5], ["Au", "1f", 0.5, 0.5, 0], ["Au", "2q", 0, 0, 0.3285], ["Au", "2r", 0, 0.5, 0.1623], ["Au", "4v", 0.5, 0.2522, 0.2522]], "relaxed_in": "r²SCAN", "starting_structure": "a calculated one from the Alexandria database"}, "ground_state": {"method": "r²SCAN", "program": "dft", "energy_above_hull_meV_per_atom": 39, "magnetic_order": "none"}, "notes_on_the_results": {"notes": ["The free electrons' plasma energy is 5.12 eV (6.9 along a, 3.8 along b and 4.1 along c). The plasmon is given for light polarised along a, where the crystal conducts best. That polarisation's ε₁ first rises through zero at 3.84 eV, but with an ε₂ of 5.9 that is too damped to count as a plasmon. The lowest zero that is sharp, or has little loss, is the plasmon at 22.14 eV.", "For light polarised along a, the ε₂ of the transitions between bands is already over 1 at 0.3 eV, the lowest energy that is looked at, so no onset is given. A clear window, in which it stays under 1 just above the plasmon, is looked for only where the plasmon lies under 5 eV.", "At 633 nm, by axis, ε is −13 + 5.8i along a, −6.7 + 13i along b and −6.3 + 14i along c. Depending on the polarisation, it reflects 81% along a, 59% along b and 59% along c, a contrast of 22 points.", "The absorption of a small sphere of it in water has no strong, clear peak between 0.5 and 5 eV, but rises to 75 μm² per μm³ by 5 eV. The sphere's plasmon needs ε₁ near −3.5 and a small ε₂.", "From 6.89 eV to 7.89 eV, ε₁ is negative for one polarisation and positive for another, and that is the widest of several such stretches. But to count as hyperbolic it has to be larger in size than ε₂ in both, and no such range is 0.05 eV wide. Within that stretch it comes nearest at 7.04 eV, where ε is 0.26 + 2.6i along a, −0.34 + 3.4i along b and −0.21 + 3.6i along c."]}, "run_times": {"this_property": ["r²SCAN single point with independent-particle optics (12 atoms, 252 k-points, 126-point k-mesh for the optics, 197 bands, k·p interpolation between the k-points): 4.7 min on 4 vCPUs (Intel Xeon)."]}}